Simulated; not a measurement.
{"formula": "C22H34Co2N2O20", "space_group": "P-1", "property": "electric field gradients and quadrupole couplings", "method": {"name": "r²SCAN+rVV10", "program": "dft", "known_error": "In our tests on 74 crystals, none a known magnet or with a U, 83 quadrupole couplings lay typically 10% from the measured ones, but small ones can be far off, and in four salts with nearly degenerate d orbitals Fe's Mössbauer splittings were mostly 1.6 to 3 times too large."}, "notes": ["The gradients are for atoms at rest. Vzz is the tensor's principal value of largest size. A coupling is the size of eQVzz/h, for the isotope's tabulated quadrupole moment Q (Stone, IAEA, INDC(NDS)-0833, 2021). A site's number counts its element's sites in the structure's order.", "The gradients are those of the magnetic state, whose order, uneven filling of the orbitals or slight distortion can give a site a gradient or an asymmetry that the structure's symmetry forbids. Where it makes a site's atoms differ, the largest is given. An NQR line leaves out the hyperfine field of that order, which would split it.", "Our tests had no ²H, and no ¹⁴N in a molecule. Where water or a CH₃, NH₃ or NH₄ group turns, a measured coupling is an average, and can be far smaller.", "The remaining notes are on the crystal's structure and ground state.", "Without a U, the gap in r²SCAN+rVV10 of a compound with moments on an open d shell can be several times too narrow.", "r²SCAN+rVV10 can choose the wrong magnetic order, or give one to a crystal that really has none."], "caution": "Some of these results are doubtful; see the notes after them.", "structure": {"cell": {"a": 6.998, "b": 10.378, "c": 10.466, "alpha": 111.11, "beta": 102.1, "gamma": 89.98}, "sites": [["N", "2i", 0.0184, 0.1439, 0.5186], ["H", "2i", 0.0413, 0.7739, 0.506], ["H", "2i", 0.0893, 0.9916, 0.6898], ["H", "2i", 0.0864, 0.3338, 0.8249], ["H", "2i", 0.1343, 0.8269, 0.3207], ["H", "2i", 0.1559, 0.1791, 0.5886], ["H", "2i", 0.1573, 0.0761, 0.349], ["H", "2i", 0.1616, 0.2959, 0.3073], ["H", "2i", 0.2636, 0.9329, 0.493], ["H", "2i", 0.2649, 0.8332, 0.9059], ["H", "2i", 0.2675, 0.681, 0.6481], ["H", "2i", 0.2917, 0.334, 0.4647], ["H", "2i", 0.3188, 0.977, 0.899], ["H", "2i", 0.3245, 0.6509, 0.4972], ["H", "2i", 0.3291, 0.4446, 0.2653], ["H", "2i", 0.4107, 0.7252, 0.0619], ["H", "2i", 0.4278, 0.9748, 0.1335], ["H", "2i", 0.4378, 0.0901, 0.7691], ["Co", "1a", 0, 0, 0], ["Co", "1g", 0, 0.5, 0.5], ["C", "2i", 0.0493, 0.0341, 0.388], ["C", "2i", 0.1215, 0.9086, 0.4184], ["C", "2i", 0.1197, 0.2358, 0.0307], ["C", "2i", 0.1671, 0.4073, 0.9241], ["C", "2i", 0.1978, 0.3737, 0.0435], ["C", "2i", 0.2081, 0.5656, 0.7992], ["C", "2i", 0.2402, 0.5345, 0.9305], ["C", "2i", 0.3017, 0.4694, 0.1715], ["C", "2i", 0.347, 0.6285, 0.058], ["C", "2i", 0.3774, 0.5969, 0.1791], ["C", "2i", 0.4938, 0.3081, 0.6855], ["O", "2i", 0.0245, 0.1521, 0.913], ["O", "2i", 0.1078, 0.4756, 0.6884], ["O", "2i", 0.148, 0.1988, 0.1363], ["O", "2i", 0.163, 0.3419, 0.4078], ["O", "2i", 0.2155, 0.66, 0.5458], ["O", "2i", 0.2598, 0.9348, 0.9551], ["O", "2i", 0.2844, 0.679, 0.8056], ["O", "2i", 0.3889, 0.2104, 0.688], ["O", "2i", 0.4495, 0.0089, 0.7965], ["O", "2i", 0.4924, 0.3337, 0.5761]], "relaxed_in": "r²SCAN+rVV10", "starting_structure": "a measured one from the Crystallography Open Database"}, "values": {"sites": {"N": {"Vzz_1e21_V_per_m2": -2.97, "asymmetry": 0.9, "isotope": "14N", "quadrupole_coupling_size_MHz": 1.47, "highest_NQR_line_MHz": 1.43}, "H1": {"Vzz_1e21_V_per_m2": 2.42, "asymmetry": 0.05, "isotope": "2H", "quadrupole_coupling_size_MHz": 0.168, "highest_NQR_line_MHz": 0.128}, "H2": {"Vzz_1e21_V_per_m2": 2.65, "asymmetry": 0.04, "isotope": "2H", "quadrupole_coupling_size_MHz": 0.183, "highest_NQR_line_MHz": 0.139}, "H3": {"Vzz_1e21_V_per_m2": 2.98, "asymmetry": 0.02, "isotope": "2H", "quadrupole_coupling_size_MHz": 0.206, "highest_NQR_line_MHz": 0.155}, "H4": {"Vzz_1e21_V_per_m2": 2.69, "asymmetry": 0.08, "isotope": "2H", "quadrupole_coupling_size_MHz": 0.186, "highest_NQR_line_MHz": 0.143}, "H5": {"Vzz_1e21_V_per_m2": 2.08, "asymmetry": 0.04, "isotope": "2H", "quadrupole_coupling_size_MHz": 0.144, "highest_NQR_line_MHz": 0.109}, "H6": {"Vzz_1e21_V_per_m2": 2.7, "asymmetry": 0.06, "isotope": "2H", "quadrupole_coupling_size_MHz": 0.187, "highest_NQR_line_MHz": 0.143}, "H7": {"Vzz_1e21_V_per_m2": 3.21, "asymmetry": 0.11, "isotope": "2H", "quadrupole_coupling_size_MHz": 0.222, "highest_NQR_line_MHz": 0.172}, "H8": {"Vzz_1e21_V_per_m2": 2.61, "asymmetry": 0.07, "isotope": "2H", "quadrupole_coupling_size_MHz": 0.18, "highest_NQR_line_MHz": 0.138}, "H9": {"Vzz_1e21_V_per_m2": 2.75, "asymmetry": 0.14, "isotope": "2H", "quadrupole_coupling_size_MHz": 0.19, "highest_NQR_line_MHz": 0.149}, "H10": {"Vzz_1e21_V_per_m2": 2.75, "asymmetry": 0.11, "isotope": "2H", "quadrupole_coupling_size_MHz": 0.19, "highest_NQR_line_MHz": 0.148}, "H11": {"Vzz_1e21_V_per_m2": 2.95, "asymmetry": 0.14, "isotope": "2H", "quadrupole_coupling_size_MHz": 0.204, "highest_NQR_line_MHz": 0.16}, "H12": {"Vzz_1e21_V_per_m2": 2.8, "asymmetry": 0.1, "isotope": "2H", "quadrupole_coupling_size_MHz": 0.193, "highest_NQR_line_MHz": 0.15}, "H13": {"Vzz_1e21_V_per_m2": 3.09, "asymmetry": 0.11, "isotope": "2H", "quadrupole_coupling_size_MHz": 0.214, "highest_NQR_line_MHz": 0.166}, "H14": {"Vzz_1e21_V_per_m2": 2.86, "asymmetry": 0.04, "isotope": "2H", "quadrupole_coupling_size_MHz": 0.198, "highest_NQR_line_MHz": 0.15}, "H15": {"Vzz_1e21_V_per_m2": 2.9, "asymmetry": 0.03, "isotope": "2H", "quadrupole_coupling_size_MHz": 0.201, "highest_NQR_line_MHz": 0.152}, "H16": {"Vzz_1e21_V_per_m2": 3.73, "asymmetry": 0.12, "isotope": "2H", "quadrupole_coupling_size_MHz": 0.258, "highest_NQR_line_MHz": 0.201}, "H17": {"Vzz_1e21_V_per_m2": 3.37, "asymmetry": 0.14, "isotope": "2H", "quadrupole_coupling_size_MHz": 0.233, "highest_NQR_line_MHz": 0.183}, "Co1": {"Vzz_1e21_V_per_m2": -10.7, "asymmetry": 0.66, "Vzz_axis": "at 89° to its shortest bond (to O)", "isotope": "59Co", "quadrupole_coupling_size_MHz": 109, "highest_NQR_line_MHz": 22.2}, "Co2": {"Vzz_1e21_V_per_m2": -11.2, "asymmetry": 0.92, "Vzz_axis": "at 27° to its shortest bond (to O)", "isotope": "59Co", "quadrupole_coupling_size_MHz": 114, "highest_NQR_line_MHz": 22.1}, "C1": {"Vzz_1e21_V_per_m2": 3.55, "asymmetry": 0.36}, "C2": {"Vzz_1e21_V_per_m2": 3.49, "asymmetry": 0.33}, "C3": {"Vzz_1e21_V_per_m2": 3.62, "asymmetry": 0.44}, "C4": {"Vzz_1e21_V_per_m2": 3.93, "asymmetry": 0.04}, "C5": {"Vzz_1e21_V_per_m2": 2.15, "asymmetry": 0.6}, "C6": {"Vzz_1e21_V_per_m2": 3.62, "asymmetry": 0.38}, "C7": {"Vzz_1e21_V_per_m2": 2.32, "asymmetry": 0.44}, "C8": {"Vzz_1e21_V_per_m2": 3.91, "asymmetry": 0.09}, "C9": {"Vzz_1e21_V_per_m2": 3.78, "asymmetry": 0.02}, "C10": {"Vzz_1e21_V_per_m2": 2.31, "asymmetry": 0.42}, "C11": {"Vzz_1e21_V_per_m2": 3.8, "asymmetry": 0.32}, "O1": {"Vzz_1e21_V_per_m2": -10.3, "asymmetry": 0.74, "isotope": "17O", "quadrupole_coupling_size_MHz": 6.4, "highest_NQR_line_MHz": 1.77}, "O2": {"Vzz_1e21_V_per_m2": -11.9, "asymmetry": 0.68, "isotope": "17O", "quadrupole_coupling_size_MHz": 7.35, "highest_NQR_line_MHz": 2.05}, "O3": {"Vzz_1e21_V_per_m2": -9.62, "asymmetry": 0.97, "isotope": "17O", "quadrupole_coupling_size_MHz": 5.96, "highest_NQR_line_MHz": 1.58}, "O4": {"Vzz_1e21_V_per_m2": -12.9, "asymmetry": 0.68, "isotope": "17O", "quadrupole_coupling_size_MHz": 8.0, "highest_NQR_line_MHz": 2.23}, "O5": {"Vzz_1e21_V_per_m2": -10.6, "asymmetry": 0.89, "isotope": "17O", "quadrupole_coupling_size_MHz": 6.55, "highest_NQR_line_MHz": 1.76}, "O6": {"Vzz_1e21_V_per_m2": -10.9, "asymmetry": 0.71, "isotope": "17O", "quadrupole_coupling_size_MHz": 6.72, "highest_NQR_line_MHz": 1.87}, "O7": {"Vzz_1e21_V_per_m2": -12.1, "asymmetry": 0.72, "isotope": "17O", "quadrupole_coupling_size_MHz": 7.47, "highest_NQR_line_MHz": 2.07}, "O8": {"Vzz_1e21_V_per_m2": -12.9, "asymmetry": 0.57, "isotope": "17O", "quadrupole_coupling_size_MHz": 8.0, "highest_NQR_line_MHz": 2.27}, "O9": {"Vzz_1e21_V_per_m2": -12.9, "asymmetry": 0.87, "isotope": "17O", "quadrupole_coupling_size_MHz": 7.99, "highest_NQR_line_MHz": 2.16}, "O10": {"Vzz_1e21_V_per_m2": -13.2, "asymmetry": 0.59, "isotope": "17O", "quadrupole_coupling_size_MHz": 8.2, "highest_NQR_line_MHz": 2.32}}}, "ground_state": {"method": "r²SCAN+rVV10", "program": "dft", "energy_above_hull_meV_per_atom": 109, "magnetic_order": "ferromagnetic", "kind_of_order_is_decided_in_this_method": false}, "notes_on_the_results": {"notes": ["By Löwdin's projections, Co1's d orbitals hold 7.27 electrons, and dxy + dx²−y² − (dxz + dyz)/2 − dz² is −0.32, with z along the axis of Vzz; Co2's d orbitals hold 7.25 electrons, and dxy + dx²−y² − (dxz + dyz)/2 − dz² is −0.42, with z along the axis of Vzz. These counts move charge from anions to cations, so they compare only between sites with like neighbours, and to about 0.03 electron. A positive imbalance makes Vzz more positive, but uneven p orbitals, which aren't counted, often outweigh it.", "Where the asymmetry is near 1, Vzz's sign and axis say little.", "The remaining notes are on the crystal's structure and ground state.", "The magnetic order is undecided, since the lowest states are too close to rank with confidence."]}, "run_times": {"this_property": ["r²SCAN+rVV10 single point with electric field gradients (80 atoms, 72 k-points, spin-polarised): 3.4 min on 16 vCPUs (AMD EPYC).", "r²SCAN+rVV10 single point (80 atoms, 72 k-points, spin-polarised): 4.8 min on 16 vCPUs (AMD EPYC).", "Together these used 2.2 vCPU-hours."]}}